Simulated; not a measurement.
{"formula": "HfPdSn", "space_group": "F-43m", "property": "effective masses", "method": {"name": "r²SCAN without spin–orbit coupling or phonons, as the bare bands' conductivity masses, averaged over each edge's carriers at 300 K", "program": "The DFT code and BoltzTraP2 26.3.1", "known_error": "In our tests against HSE06 with spin–orbit coupling, r²SCAN's mean masses were 8% off for the electrons of 12 semiconductors and 13% off for the holes of nine, which were mostly too light."}, "notes": ["The distance to the next band is the least at one k-point, among the states within 0.1 eV of the edge.", "The remaining notes are on the crystal's structure and ground state.", "In an intermetallic compound, boride, carbide or silicide of a transition metal, the gap in r²SCAN can be too wide as well as too narrow."], "values": {"electron_mass_mₑ": 0.54, "electron_density_of_states_mass_mₑ": 1.5, "effective_density_of_conduction_states_at_300_K_per_cm3": 4.4e+19, "conduction_bottom_at": "X", "distance_to_the_next_conduction_band_eV": 1.15, "hole_mass_mₑ": 0.63, "hole_density_of_states_mass_mₑ": 2.3, "effective_density_of_valence_states_at_300_K_per_cm3": 9e+19, "valence_top_at": "Γ", "distance_to_the_next_valence_band_eV": 0.0}, "structure": {"cell": {"a": 6.323}, "sites": [["Hf", "4a", 0, 0, 0], ["Pd", "4c", 0.25, 0.25, 0.25], ["Sn", "4b", 0.5, 0.5, 0.5]], "relaxed_in": "r²SCAN", "starting_structure": "a measured one from the Crystallography Open Database"}, "ground_state": {"method": "r²SCAN", "program": "dft", "energy_above_hull_meV_per_atom": 0, "magnetic_order": "none"}, "notes_on_the_results": {"notes": ["Three bands meet at the valence top."]}, "run_times": {"this_property": ["r²SCAN single point with band energies, 6 runs (3 atoms, 7×7×7 k-mesh): from 7 s (bands at 35 k-points) to 22 s (bands at 320 k-points) on 4 vCPUs, summing to 95 s.", "BoltzTraP2, band interpolation and Boltzmann transport (3 atoms, 4 bands, 570 irreducible k-points): 27 s on 4 vCPUs (Intel Xeon).", "Together these used 8.1 vCPU-minutes."]}}